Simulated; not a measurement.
{"material": "amorphous Ge₂₆Sn₅Se₆₉", "family": "selector and phase-change alloys", "design": {"base": "Se", "second": "Ge", "second_percent": 26, "third": "Sn", "third_percent": 5, "fourth": null, "fourth_percent": 0}, "nominal_atomic_percent": {"Ge": 26.0, "Se": 69.0, "Sn": 5.0}, "method": "One cell of this glass, which learned potentials quenched from the melt and DFT then relaxed. One cell's values scatter about the glass's. The melts were cooled under a load, which was chosen to bring six trial glasses near their measured densities. So fast a quench leaves more disorder than a real glass has, and the composition may really crystallise or unmix. VASP then calculated the cells in r²SCAN+rVV10 at one k-point, without spin. A learned potential proposes how the ions follow a strain or a field, and directions in which it slides are pinned. That can leave one cell's modulus a fifth too high. The moduli are Voigt's averages, an upper bound. Neighbours are counted within 0.4 Å of the sum of their covalent radii but not across four-membered rings, and their means are over the atoms. The mean bond length averages each kind of bond's median. The formation energy is from the elements' crystals and molecules, with no correction. The electrons' responses are plain r²SCAN's. The spectrum is of independent electrons on a finer mesh, with the empty bands raised by HSE06's shift. Tauc's line is fitted where α is 100,000 to 400,000 per cm. The index is at 1550 nm, from that spectrum alone. The index leaves out the defects' absorption, below the Tauc gap or under 0.25 eV in r²SCAN. A nearly gapless cell's index can be a fifth from the others'.", "check_against_measurements": {"summary": "Against measurements on chalcogenide films and glasses, this method's mean error, and its root-mean-square error in a change, were: density 3% low and 4% (32 cases, and 1 with no value); Young's modulus 14% low and 20% (32 cases); index 7% high and 11% (18 cases); dielectric constant κ 4% high and 24% (8 cases, and 2 with no value); Tauc gap 22% low and 29% (27 cases). Over amorphous materials of all sorts, they were 1% high and 2% for 50 bond lengths, and 1% high and 13% for 53 coordination numbers. Between like materials the Tauc gap did no better than predicting no change. There were too few cases to judge dielectric constant κ. No formation energy or thermal conductivity was compared.", "properties": {"density": {"bar": "met", "least_change_taken_as_resolved": "10%"}, "Young's modulus": {"bar": "missed, with an error in a change of 20%, against a bar of 13% and 44% for predicting no change", "least_change_taken_as_resolved": "22%"}, "refractive index": {"bar": "missed, with an error in a change of 11%, against a bar of 3.5% and 22% for predicting no change", "least_change_taken_as_resolved": "13%"}, "mean bond length": {"bar": "missed, with an error in a change of 2.7% among films, against a bar of 2% and 22% for predicting no change", "least_change_taken_as_resolved": "4%"}, "mean coordination number": {"bar": "missed, with an error in a change of 13% (15% among films), against a bar of 10% and 69% for predicting no change", "least_change_taken_as_resolved": "17%"}}, "failed": {"Tauc gap, between like materials": "an error in a change of 29%, against a bar of 9% and 24% for predicting no change"}}, "atoms_in_the_cell": {"Ge": 26, "Se": 69, "Sn": 5}, "density_g_per_cm3": 4.297, "youngs_modulus_gpa": 19.563, "mean_coordination": 2.62, "mean_bond_length_angstrom": 2.408, "formation_energy_ev_per_atom": -0.208, "static_dielectric_constant": 8.841, "refractive_index": 2.5, "tauc_gap_ev": 1.612, "bulk_modulus_gpa": 14.701, "shear_modulus_gpa": 7.653, "electronic_dielectric_constant": 6.181, "hse06_gap_between_levels_at_gamma_ev": 1.888, "failures": [], "structure_from_the_learned_potential": {"cubic_cell_side_angstrom": 14.537, "positions_angstrom": {"Ge": [[7.645, 14.068, 9.637], [5.985, 8.249, 0.72], [5.616, 11.692, 1.326], [5.053, 0.109, 14.079], [6.456, 6.714, 8.361], [11.56, 8.455, 4.407], [3.043, 6.491, 1.732], [14.023, 7.83, 1.466], [5.251, 5.275, 5.873], [13.299, 11.35, 2.729], [11.216, 11.024, 11.199], [9.094, 3.366, 13.843], [7.446, 12.737, 3.519], [13.784, 12.68, 12.026], [2.141, 12.908, 6.891], [1.619, 3.295, 11.294], [4.03, 3.539, 3.55], [14.282, 14.5, 4.796], [11.754, 4.783, 5.6], [9.021, 2.636, 10.507], [1.245, 10.823, 9.696], [11.879, 2.468, 3.583], [8.492, 11.689, 6.708], [13.726, 4.342, 8.777], [8.96, 8.113, 10.585], [8.443, 6.807, 14.188]], "Se": [[8.679, 6.297, 9.075], [13.116, 10.401, 12.558], [5.76, 12.986, 10.69], [0.985, 6.688, 2.922], [8.555, 2.619, 8.189], [14.378, 13.361, 6.91], [4.868, 7.643, 2.741], [1.388, 12.763, 10.999], [1.14, 4.72, 7.521], [7.045, 9.512, 10.642], [1.105, 1.943, 4.659], [3.554, 4.198, 1.33], [11.345, 2.969, 13.102], [10.797, 9.301, 9.615], [2.856, 10.924, 7.993], [5.072, 10.138, 14.203], [6.295, 7.381, 6.074], [11.819, 7.026, 6.334], [3.661, 2.087, 11.233], [9.216, 8.91, 4.434], [13.429, 6.952, 13.854], [9.44, 12.576, 4.719], [0.739, 3.389, 13.496], [6.474, 0.247, 4.26], [0.038, 2.346, 9.792], [12.006, 0.57, 5.014], [6.174, 6.62, 13.554], [10.06, 7.21, 12.513], [12.969, 6.184, 10.095], [9.132, 5.02, 0.99], [8.302, 8.609, 1.221], [6.163, 11.55, 7.082], [12.11, 13.067, 10.387], [5.347, 8.007, 9.999], [12.23, 2.004, 1.33], [13.494, 4.133, 4.162], [3.531, 0.165, 7.679], [13.752, 10.172, 8.644], [2.798, 7.515, 14.172], [6.613, 1.309, 8.431], [9.408, 12.899, 8.523], [6.558, 13.191, 12.886], [5.187, 4.713, 8.185], [2.15, 5.564, 10.834], [6.273, 3.776, 4.339], [0.133, 10.107, 1.21], [11.829, 3.491, 7.617], [3.048, 0.58, 12.941], [1.799, 8.893, 10.961], [3.259, 1.28, 3.825], [5.925, 10.882, 3.544], [11.844, 7.356, 2.336], [7.638, 3.872, 12.025], [9.976, 3.709, 4.416], [11.247, 12.059, 1.746], [0.249, 13.201, 2.867], [9.427, 11.308, 12.67], [9.248, 9.4, 6.741], [1.195, 7.03, 7.067], [7.786, 12.716, 1.161], [3.059, 5.196, 4.958], [3.939, 13.351, 1.217], [6.107, 2.009, 0.576], [8.38, 1.43, 0.518], [3.024, 12.523, 4.738], [14.003, 14.112, 13.835], [11.162, 3.542, 10.805], [13.037, 10.285, 4.851], [9.059, 0.42, 11.305]], "Sn": [[11.404, 14.289, 14.492], [5.033, 13.572, 5.948], [10.946, 9.937, 14.443], [1.11, 5.88, 13.164], [0.182, 7.854, 9.262]]}}, "structure_relaxed_by_dft": {"cubic_cell_side_angstrom": 14.526, "positions_angstrom": {"Ge": [[7.633, 14.091, 9.608], [5.98, 8.247, 0.673], [5.557, 11.671, 1.318], [5.067, 0.148, 14.069], [6.42, 6.786, 8.349], [11.569, 8.485, 4.406], [3.041, 6.512, 1.76], [14.053, 7.821, 1.487], [5.244, 5.278, 5.886], [13.277, 11.33, 2.716], [11.207, 10.99, 11.143], [9.118, 3.363, 13.878], [7.452, 12.702, 3.485], [13.8, 12.608, 12.027], [2.187, 12.837, 6.871], [1.653, 3.259, 11.226], [3.997, 3.524, 3.563], [14.293, 14.46, 4.802], [11.735, 4.806, 5.601], [8.993, 2.674, 10.508], [1.277, 10.788, 9.694], [11.779, 2.429, 3.626], [8.494, 11.711, 6.69], [13.704, 4.355, 8.791], [8.951, 8.142, 10.572], [8.493, 6.834, 14.133]], "Se": [[8.62, 6.317, 9.1], [13.09, 10.314, 12.507], [5.786, 12.974, 10.69], [1.03, 6.785, 3.016], [8.467, 2.709, 8.195], [14.404, 13.272, 6.894], [4.903, 7.636, 2.724], [1.436, 12.708, 11.034], [1.103, 4.713, 7.488], [7.061, 9.564, 10.717], [1.077, 1.936, 4.654], [3.473, 4.2, 1.354], [11.334, 2.885, 13.072], [10.77, 9.297, 9.537], [2.905, 10.862, 7.999], [4.966, 10.122, 14.189], [6.349, 7.358, 6.025], [11.851, 7.057, 6.331], [3.618, 1.904, 11.064], [9.224, 8.947, 4.402], [13.441, 6.792, 13.939], [9.446, 12.602, 4.705], [0.838, 3.324, 13.458], [6.499, 0.253, 4.205], [0.017, 2.335, 9.761], [12.034, 0.582, 5.107], [6.221, 6.596, 13.508], [10.119, 7.234, 12.459], [12.977, 6.194, 10.144], [9.245, 5.091, 0.97], [8.299, 8.667, 1.147], [6.173, 11.58, 7.072], [12.131, 13.04, 10.382], [5.323, 8.164, 9.928], [11.905, 1.937, 1.345], [13.407, 4.121, 4.085], [3.535, 0.131, 7.692], [13.782, 10.109, 8.64], [2.772, 7.511, 14.169], [6.554, 1.353, 8.438], [9.413, 12.962, 8.48], [6.593, 13.249, 12.879], [5.122, 4.788, 8.213], [2.186, 5.554, 10.786], [6.242, 3.746, 4.355], [0.116, 10.108, 1.165], [11.766, 3.562, 7.653], [3.053, 0.517, 12.879], [1.836, 8.897, 11.012], [3.269, 1.268, 3.906], [5.932, 10.845, 3.537], [11.855, 7.393, 2.329], [7.601, 3.825, 12.104], [9.911, 3.682, 4.516], [11.204, 11.977, 1.729], [0.233, 13.187, 2.854], [9.402, 11.269, 12.599], [9.241, 9.415, 6.717], [1.236, 7.034, 7.112], [7.728, 12.676, 1.114], [3.056, 5.206, 4.957], [3.904, 13.352, 1.19], [6.083, 2.065, 0.611], [8.37, 1.552, 0.748], [3.076, 12.485, 4.714], [13.971, 14.029, 13.841], [11.133, 3.579, 10.796], [13.051, 10.298, 4.861], [9.1, 0.439, 11.249]], "Sn": [[11.332, 14.16, 14.403], [5.056, 13.606, 5.921], [10.915, 9.883, 14.395], [1.143, 5.827, 13.133], [0.236, 7.813, 9.319]]}}, "run_times": ["melt and quench on a learned NEP in LAMMPS, and an anneal on PET-MAD-S 1.6, 6 runs (100 atoms): 785 to 1,139 s each on 4 vCPUs (AMD EPYC, Intel Xeon).", "r²SCAN+rVV10 relaxation in VASP, 6 runs (100 atoms): 643 to 2,071 s each on 16 vCPUs (AMD EPYC, Intel Xeon).", "r²SCAN response to a field in VASP, 4 runs (100 atoms): 976 to 2,341 s each on 16 vCPUs (AMD EPYC, Intel Xeon).", "r²SCAN+rVV10 force constants in VASP, 4 runs (100 atoms): 427 to 822 s each on 16 vCPUs (AMD EPYC, Intel Xeon).", "r²SCAN+rVV10 elastic constants in VASP, 6 runs (100 atoms): 734 to 1,000 s each on 16 vCPUs (AMD EPYC, Intel Xeon).", "HSE06 levels in VASP, 4 runs (100 atoms): 191 to 368 s each on 16 vCPUs (AMD EPYC, Intel Xeon).", "r²SCAN optical spectrum in VASP, 4 runs (100 atoms): 358 to 780 s each on 16 vCPUs (AMD EPYC, Intel Xeon)."]}